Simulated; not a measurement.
{"formula": "C16H13Cl3N2O3S", "space_group": "P-1", "property": "electric field gradients and quadrupole couplings", "method": {"name": "r²SCAN+rVV10", "program": "dft", "known_error": "In our tests on 74 crystals, 83 quadrupole couplings of various elements lay typically 10% from the measured ones, and within 25% four times in five, though small ones can be far off."}, "notes": ["The gradients are for atoms at rest. Vzz is the tensor's principal value of largest size. A coupling is the size of eQVzz/h, for the isotope's tabulated quadrupole moment Q (Stone, IAEA, INDC(NDS)-0833, 2021). A site's number counts its element's sites in the structure's order.", "Our tests had no ²H, and no ¹⁴N in a molecule. Where water or a CH₃, NH₃ or NH₄ group turns, a measured coupling is an average, and can be far smaller.", "The remaining notes are on the crystal's structure and ground state.", "In a crystal of molecules, the gap in r²SCAN+rVV10 was typically 35 to 45% narrower than by G₀W₀ in our tests."], "caution": "Some of these results are doubtful; see the notes after them.", "values": {"sites": {"C1": {"Vzz_1e21_V_per_m2": -2.53, "asymmetry": 0.41}, "C2": {"Vzz_1e21_V_per_m2": 1.94, "asymmetry": 0.1}, "C3": {"Vzz_1e21_V_per_m2": -2.97, "asymmetry": 0.35}, "C4": {"Vzz_1e21_V_per_m2": 1.44, "asymmetry": 0.42}, "C5": {"Vzz_1e21_V_per_m2": 3.14, "asymmetry": 0.63}, "C6": {"Vzz_1e21_V_per_m2": 1.71, "asymmetry": 0.1}, "C7": {"Vzz_1e21_V_per_m2": 1.74, "asymmetry": 0.41}, "C8": {"Vzz_1e21_V_per_m2": 3.87, "asymmetry": 0.27}, "C9": {"Vzz_1e21_V_per_m2": 2.03, "asymmetry": 0.38}, "C10": {"Vzz_1e21_V_per_m2": -2.7, "asymmetry": 0.7}, "C11": {"Vzz_1e21_V_per_m2": 3.12, "asymmetry": 0.58}, "C12": {"Vzz_1e21_V_per_m2": -1.93, "asymmetry": 0.77}, "C13": {"Vzz_1e21_V_per_m2": -2.6, "asymmetry": 0.84}, "C14": {"Vzz_1e21_V_per_m2": 0.65, "asymmetry": 0.58}, "C15": {"Vzz_1e21_V_per_m2": 3.13, "asymmetry": 0.24}, "C16": {"Vzz_1e21_V_per_m2": 1.1, "asymmetry": 0.49}, "H1": {"Vzz_1e21_V_per_m2": 2.64, "asymmetry": 0.08, "isotope": "2H", "quadrupole_coupling_size_MHz": 0.183, "highest_NQR_line_MHz": 0.141}, "H2": {"Vzz_1e21_V_per_m2": 2.77, "asymmetry": 0.05, "isotope": "2H", "quadrupole_coupling_size_MHz": 0.191, "highest_NQR_line_MHz": 0.146}, "H3": {"Vzz_1e21_V_per_m2": 2.8, "asymmetry": 0.04, "isotope": "2H", "quadrupole_coupling_size_MHz": 0.193, "highest_NQR_line_MHz": 0.147}, "H4": {"Vzz_1e21_V_per_m2": 2.66, "asymmetry": 0.08, "isotope": "2H", "quadrupole_coupling_size_MHz": 0.184, "highest_NQR_line_MHz": 0.141}, "H5": {"Vzz_1e21_V_per_m2": 2.58, "asymmetry": 0.07, "isotope": "2H", "quadrupole_coupling_size_MHz": 0.178, "highest_NQR_line_MHz": 0.137}, "H6": {"Vzz_1e21_V_per_m2": 2.61, "asymmetry": 0.05, "isotope": "2H", "quadrupole_coupling_size_MHz": 0.18, "highest_NQR_line_MHz": 0.138}, "H7": {"Vzz_1e21_V_per_m2": 3.15, "asymmetry": 0.17, "isotope": "2H", "quadrupole_coupling_size_MHz": 0.217, "highest_NQR_line_MHz": 0.172}, "H8": {"Vzz_1e21_V_per_m2": 2.73, "asymmetry": 0.02, "isotope": "2H", "quadrupole_coupling_size_MHz": 0.189, "highest_NQR_line_MHz": 0.142}, "H9": {"Vzz_1e21_V_per_m2": 2.77, "asymmetry": 0.02, "isotope": "2H", "quadrupole_coupling_size_MHz": 0.192, "highest_NQR_line_MHz": 0.145}, "H10": {"Vzz_1e21_V_per_m2": 2.79, "asymmetry": 0.03, "isotope": "2H", "quadrupole_coupling_size_MHz": 0.193, "highest_NQR_line_MHz": 0.146}, "H11": {"Vzz_1e21_V_per_m2": 2.75, "asymmetry": 0.04, "isotope": "2H", "quadrupole_coupling_size_MHz": 0.19, "highest_NQR_line_MHz": 0.144}, "H12": {"Vzz_1e21_V_per_m2": 2.74, "asymmetry": 0.03, "isotope": "2H", "quadrupole_coupling_size_MHz": 0.189, "highest_NQR_line_MHz": 0.144}, "H13": {"Vzz_1e21_V_per_m2": 2.65, "asymmetry": 0.06, "isotope": "2H", "quadrupole_coupling_size_MHz": 0.183, "highest_NQR_line_MHz": 0.14}, "O1": {"Vzz_1e21_V_per_m2": -16.0, "asymmetry": 0.08, "isotope": "17O", "quadrupole_coupling_size_MHz": 9.93, "highest_NQR_line_MHz": 2.98}, "O2": {"Vzz_1e21_V_per_m2": -15.9, "asymmetry": 0.08, "isotope": "17O", "quadrupole_coupling_size_MHz": 9.82, "highest_NQR_line_MHz": 2.94}, "O3": {"Vzz_1e21_V_per_m2": 16.2, "asymmetry": 0.96, "isotope": "17O", "quadrupole_coupling_size_MHz": 10.0, "highest_NQR_line_MHz": 2.67}, "N1": {"Vzz_1e21_V_per_m2": -7.03, "asymmetry": 0.09, "isotope": "14N", "quadrupole_coupling_size_MHz": 3.47, "highest_NQR_line_MHz": 2.68}, "N2": {"Vzz_1e21_V_per_m2": -6.3, "asymmetry": 0.06, "isotope": "14N", "quadrupole_coupling_size_MHz": 3.11, "highest_NQR_line_MHz": 2.38}, "S": {"Vzz_1e21_V_per_m2": 16.2, "asymmetry": 0.43, "isotope": "33S", "quadrupole_coupling_size_MHz": 27.1, "highest_NQR_line_MHz": 14.0}, "Cl1": {"Vzz_1e21_V_per_m2": 36.9, "asymmetry": 0.24, "Vzz_axis": "towards a neighbouring C", "isotope": "35Cl", "quadrupole_coupling_size_MHz": 72.9, "highest_NQR_line_MHz": 36.8}, "Cl2": {"Vzz_1e21_V_per_m2": 36.8, "asymmetry": 0.21, "Vzz_axis": "towards a neighbouring C", "isotope": "35Cl", "quadrupole_coupling_size_MHz": 72.8, "highest_NQR_line_MHz": 36.6}, "Cl3": {"Vzz_1e21_V_per_m2": 37.2, "asymmetry": 0.22, "Vzz_axis": "towards a neighbouring C", "isotope": "35Cl", "quadrupole_coupling_size_MHz": 73.4, "highest_NQR_line_MHz": 37.0}}}, "structure": {"cell": {"a": 7.091, "b": 10.073, "c": 12.487, "alpha": 101.48, "beta": 97.78, "gamma": 104.62}, "sites": [["C", "2i", 0.0203, 0.3314, 0.0234], ["C", "2i", 0.1258, 0.8267, 0.1599], ["C", "2i", 0.1389, 0.0536, 0.289], ["C", "2i", 0.1507, 0.4365, 0.1232], ["C", "2i", 0.1631, 0.2839, 0.4382], ["C", "2i", 0.1661, 0.9175, 0.2727], ["C", "2i", 0.1751, 0.1377, 0.3959], ["C", "2i", 0.1989, 0.4391, 0.629], ["C", "2i", 0.2253, 0.0856, 0.4878], ["C", "2i", 0.2277, 0.871, 0.3667], ["C", "2i", 0.2353, 0.1941, 0.5903], ["C", "2i", 0.2545, 0.8207, 0.0876], ["C", "2i", 0.2512, 0.9527, 0.4757], ["C", "2i", 0.3893, 0.5595, 0.6493], ["C", "2i", 0.3892, 0.6781, 0.7463], ["C", "2i", 0.4679, 0.9042, 0.1117], ["H", "2i", 0.0721, 0.4705, 0.5942], ["H", "2i", 0.0872, 0.4231, 0.1965], ["H", "2i", 0.1636, 0.544, 0.1144], ["H", "2i", 0.1762, 0.4131, 0.7079], ["H", "2i", 0.2504, 0.7075, 0.732], ["H", "2i", 0.3001, 0.4239, 0.1349], ["H", "2i", 0.3233, 0.6695, 0.8934], ["H", "2i", 0.4018, 0.5989, 0.5741], ["H", "2i", 0.4833, 1.0127, 0.1041], ["H", "2i", 0.454, 0.1439, 0.9473], ["H", "2i", 0.4591, 0.0912, 0.8044], ["H", "2i", 0.5192, 0.5227, 0.6698], ["H", "2i", 0.487, 0.2283, 0.2488], ["O", "2i", 0.1287, 0.3682, 0.3871], ["O", "2i", 0.2608, 0.1859, 0.6864], ["O", "2i", 0.4087, 0.6328, 0.8464], ["N", "2i", 0.1694, 0.7305, 0.9849], ["N", "2i", 0.2015, 0.3093, 0.5541], ["S", "2i", 0.109, 0.2822, 0.9044], ["Cl", "2i", 0.0536, 0.1103, 0.1764], ["Cl", "2i", 0.2704, 0.7088, 0.3491], ["Cl", "2i", 0.3061, 0.8873, 0.589]], "relaxed_in": "r²SCAN+rVV10", "starting_structure": "a measured one from the Crystallography Open Database"}, "ground_state": {"method": "r²SCAN+rVV10", "program": "dft", "energy_above_hull_meV_per_atom": 282, "magnetic_order": "none"}, "notes_on_the_results": {"notes": ["By Löwdin's projections, Cl1's p orbital along the axis of Vzz holds 1.24 electrons, and the two across it 1.92 each on average; Cl2's p orbital along the axis of Vzz holds 1.24 electrons, and the two across it 1.92 each on average; Cl3's p orbital along the axis of Vzz holds 1.24 electrons, and the two across it 1.92 each on average. These counts move charge from anions to cations, so they compare only between sites with like neighbours, and to about 0.03 electron. In our tests such counts followed large changes of a gradient, but not always those of about 10%.", "Where the asymmetry is near 1, Vzz's sign and axis say little."]}, "run_times": {"this_property": ["r²SCAN+rVV10 single point with electric field gradients (76 atoms, 60 k-points): 58 s on 16 vCPUs (Intel Xeon).", "r²SCAN+rVV10 single point (76 atoms, 60 k-points): 50 s on 16 vCPUs (AMD EPYC).", "Together these used 29 vCPU-minutes."]}}